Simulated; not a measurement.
{"formula": "IrO2", "space_group": "Pa-3", "property": "phonon spectrum", "method": {"name": "harmonic phonons by finite displacements in r²SCAN", "program": "The DFT code for the forces and phonopy 4.13 for the interpolation, with our own scripts for the force constants and sums", "known_error": "In our tests on crystals that r²SCAN makes magnetic metals, the highest optical frequency at Γ, without any longitudinal shift, was typically 4% from the measured one and at worst 19% (12 crystals), but it gave a stable ferromagnet (hcp Co) a large imaginary mode in two programs."}, "notes": ["The force constants are from frozen waves at 5 distinct wavevectors, on a superlattice that is at least 13 Å across.", "The electrons are smeared by 0.15 eV, which weakens any anomaly that comes from the Fermi surface.", "The sums over the modes are given whether or not the crystal survives to each temperature, and leave out anharmonicity, thermal expansion, the electrons' part and the spins' part.", "The k-points can move a metal's low modes far: in our tests a denser mesh raised one by half in one metal, and made a large imaginary one real in another.", "The spectrum is that of this magnetic state, and weak moments that the real metal lacks could hide an instability.", "An instability that the Fermi surface causes between the calculated wavevectors could be missed, as could a weak one to a uniform strain.", "The Debye temperature is that of a Debye spectrum with the same mean frequency, and can lie far from the usual one, which rests on the sound waves.", "The dispersion's lines are in the reciprocal axes of the conventional cell, and run from Γ up to the wave that doubles the primitive cell. A point with * is interpolated, which is least sure for the lowest branches, and can make a real mode imaginary.", "The values leave out spin–orbit coupling.", "The remaining notes are on the crystal's structure and ground state.", "A real form can lie above another if it is made at high pressure or temperature. DFT can also misrank two forms, as r²SCAN puts rutile above anatase, and hcp Co above bcc.", "Without a U, r²SCAN can turn an insulating oxide or halide with moments into a metal.", "r²SCAN can give a metal moments that are too large, or that the real one lacks, and can choose the wrong order."], "caution": "Some of these results are doubtful; see the notes after them.", "structure": {"cell": {"a": 4.884}, "sites": [["Ir", "4a", 0, 0, 0], ["O", "8c", 0.3494, 0.3494, 0.3494]], "relaxed_in": "r²SCAN", "starting_structure": "a calculated one from the Materials Project"}, "values": {"has_imaginary_modes": false, "highest_frequency_cm-1": 688, "optical_frequencies_at_gamma_cm-1": [191, 191, 199, 199, 199, 215, 255, 255, 255, 338, 394, 394, 394, 404, 404, 404, 438, 580, 580, 611, 611, 611, 639, 639, 639, 657, 657, 657, 683, 683, 683, 686, 686], "frequencies_at_zone_boundary_cm-1": {"X": [127, 127, 128, 128, 189, 189, 191, 191, 230, 230, 230, 230, 376, 376, 392, 392, 404, 404, 433, 433, 587, 587, 610, 610, 612, 612, 630, 630, 645, 645, 656, 656, 676, 676, 681, 681], "M": [151, 151, 151, 151, 177, 177, 177, 177, 227, 227, 227, 227, 354, 354, 354, 354, 448, 448, 448, 448, 599, 599, 599, 599, 627, 627, 627, 627, 646, 646, 646, 646, 681, 681, 681, 681], "R": [155, 155, 155, 155, 160, 160, 160, 160, 249, 249, 249, 249, 316, 316, 316, 316, 470, 470, 470, 470, 592, 592, 592, 592, 631, 631, 631, 631, 659, 659, 659, 659, 688, 688, 688, 688]}, "dispersion_cm-1": {"(ζ, 0, 0)": {"ζ = 0": [0, 0, 0, 191, 191, 199, 199, 199, 215, 255, 255, 255, 338, 394, 394, 394, 404, 404, 404, 438, 580, 580, 611, 611, 611, 639, 639, 639, 657, 657, 657, 683, 683, 683, 686, 686], "ζ = 1/4*": [65, 66, 106, 175, 178, 193, 193, 209, 213, 240, 247, 248, 351, 388, 391, 394, 404, 404, 419, 439, 583, 588, 600, 611, 614, 626, 635, 639, 645, 654, 656, 675, 676, 678, 683, 686], "ζ = 1/2": [127, 127, 128, 128, 189, 189, 191, 191, 230, 230, 230, 230, 376, 376, 392, 392, 404, 404, 433, 433, 587, 587, 610, 610, 612, 612, 630, 630, 645, 645, 656, 656, 676, 676, 681, 681]}, "(ζ, ζ, 0)": {"ζ = 0": [0, 0, 0, 191, 191, 199, 199, 199, 215, 255, 255, 255, 338, 394, 394, 394, 404, 404, 404, 438, 580, 580, 611, 611, 611, 639, 639, 639, 657, 657, 657, 683, 683, 683, 686, 686], "ζ = 1/4*": [81, 92, 149, 172, 174, 185, 190, 193, 217, 238, 239, 241, 346, 373, 378, 390, 414, 423, 429, 446, 586, 591, 605, 607, 615, 624, 630, 641, 643, 646, 654, 669, 672, 677, 681, 688], "ζ = 1/2": [151, 151, 151, 151, 177, 177, 177, 177, 227, 227, 227, 227, 354, 354, 354, 354, 448, 448, 448, 448, 599, 599, 599, 599, 627, 627, 627, 627, 646, 646, 646, 646, 681, 681, 681, 681]}, "(ζ, ζ, ζ)": {"ζ = 0": [0, 0, 0, 191, 191, 199, 199, 199, 215, 255, 255, 255, 338, 394, 394, 394, 404, 404, 404, 438, 580, 580, 611, 611, 611, 639, 639, 639, 657, 657, 657, 683, 683, 683, 686, 686], "ζ = 1/4": [102, 102, 174, 175, 175, 177, 188, 188, 193, 239, 239, 245, 333, 364, 364, 372, 433, 437, 437, 455, 592, 592, 608, 608, 611, 625, 625, 630, 647, 647, 649, 672, 677, 677, 685, 685], "ζ = 1/2": [155, 155, 155, 155, 160, 160, 160, 160, 249, 249, 249, 249, 316, 316, 316, 316, 470, 470, 470, 470, 592, 592, 592, 592, 631, 631, 631, 631, 659, 659, 659, 659, 688, 688, 688, 688]}}, "density_of_states": {"bin_width_cm-1": 40, "percent_of_modes": [0, 1, 2, 6, 12, 9, 3, 0, 5, 6, 5, 6, 0, 0, 7, 16, 16, 6]}, "mean_frequency_cm-1": 434, "mean_frequency_by_element_cm-1": {"Ir": 208, "O": 547}, "debye_temperature_of_the_mean_frequency_K": 832, "widest_gap_cm-1": 110, "branch_groups": [{"branches": 12, "range_cm-1": [0, 255], "kinetic_energy_percent": {"Ir": 93}}, {"branches": 8, "range_cm-1": [316, 470], "kinetic_energy_percent": {"O": 96}}, {"branches": 16, "range_cm-1": [580, 688], "kinetic_energy_percent": {"O": 97}}], "zero_point_energy_meV_per_atom": 80.7, "vibrational_free_energy_meV_per_atom": {"50 K": 81, "100 K": 80, "200 K": 74, "298 K": 62, "600 K": -9, "1000 K": -155}, "vibrational_entropy_J_per_K_mol_atoms": {"50 K": 0.5, "100 K": 2.8, "200 K": 8.9, "298 K": 14.9, "600 K": 29.0, "1000 K": 40.9}, "isochoric_heat_capacity_J_per_K_mol_atoms": {"50 K": 1.6, "100 K": 5.6, "200 K": 12.5, "298 K": 17.2, "600 K": 22.5, "1000 K": 24.0}, "isochoric_specific_heat_at_298_K_J_per_g_K": 0.23, "mean_on_site_force_constant_N_per_m": {"Ir": 616, "O": 299}, "rms_displacement_along_one_axis_at_298_K_Å": {"Ir": 0.04, "O": 0.057}, "rms_displacement_along_one_axis_at_0_K_Å": {"Ir": 0.022, "O": 0.047}}, "measured": ["Measured on IrO2 (P42/mnm): heat capacity 57.3 J/(mol K) (298 K).", "Measured on IrO2 (P42/mnm): heat capacity 57.3 J/(mol K), or 19.1 J/(K·mol of atoms) (298 K).", "Measured on IrO2 (rutile, P42/mnm): highest zone-centre phonon 752 cm⁻¹ (Raman scattering).", "Measured on IrO2 (rutile, P42/mnm): highest zone-centre phonon 752 cm⁻¹ (A1g, highest of Raman-active modes only, Raman scattering).", "Measured on IrO2 (tetragonal, P42/mnm): standard entropy 51 J/(mol K) (298 K)."], "ground_state": {"method": "r²SCAN", "program": "dft", "energy_above_hull_meV_per_atom": 82, "magnetic_order": "ferromagnetic"}, "notes_on_the_results": {"notes": ["The zone's boundary is listed only where a wave doubles the cell. The softest mode there has 88% of its kinetic energy on Ir and 12% on O, and moves the atoms mostly across the wavevector.", "It's calculated as a metal, without LO–TO splitting, so if the real crystal has a gap, the top of each band of modes may be too low.", "The forces are those of its calculated ferromagnetic order at 0 K.", "The remaining notes are on the crystal's structure and ground state.", "The crystal lies 82 meV per atom above another structure of this formula, a measured one (COD 2101854) in space group P4_2/mnm.", "Spin–orbit coupling takes the ground state's density of states at the Fermi level from 0.48 to 0.60 per eV per atom."]}, "run_times": {"this_property": ["r²SCAN single point, 23 runs (spin-polarised): from 12 s (12 atoms, 1,024 k-points) to 5.2 min (48 atoms, 256 k-points) on 16 vCPUs, summing to 63 min.", "phonopy, phonon spectrum and thermal properties from given force constants (12 atoms): 2 s on 4 vCPUs (AMD EPYC).", "phonopy, phonon density of states from given force constants (12 atoms): 2 s on 4 vCPUs (AMD EPYC).", "phonopy, phonon dispersion from given force constants (12 atoms): 2 s on 4 vCPUs (AMD EPYC).", "Together these used 17 vCPU-hours."]}}